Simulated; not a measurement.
{"formula": "CsGdCdTe3", "space_group": "Cmcm", "property": "orbital make-up of the electronic states", "method": {"name": "r²SCAN+rVV10, with Löwdin's projections of the states", "program": "our DFT code", "known_error": "In our tests on 61 crystals, our DFT code and VASP agreed within 0.05 eV on a centre and 1 point on a share nine times in ten, but another choice of orbitals often changes a share by 10 to 60% of itself, and typically moves a centre by 0.1 eV, or by 0.3 for an early metal's d and 0.7 for a metal's p."}, "notes": ["Our DFT code projects the states on free atoms' orbitals, made orthogonal by Löwdin's method, and our own script averages over energy, so counts and shares are approximate.", "A shell's centre is the mean energy of the middle 80% of its filled states, over all its element's atoms, and its marks are the means around their 10% and 90% points. Its count includes its share of the bonds, so a formally empty shell has one too.", "In our tests against measurement (in arXiv:1505.05245 and arXiv:2007.11150), r²SCAN put the d states of Zn and Cd 1.6 to 3.2 eV too high.", "r²SCAN puts Gd's filled 4f states about 3 eV too high, and its empty ones too low.", "Energies are from the valence-band top, and states are counted down to −12 eV, or −17 for Cs 5p, Gd 5d, Cd 4d, Te 5s and Te 5p. A shell may have gaps between its marks, so its centre is a mean and needn't be a level. Weight in a distant band can pull a mark far out, and the centre too.", "The shares of the highest filled and the lowest empty state are means over any states that are degenerate with them. Those within 0.3 eV can differ, since a flatter band nearby can outweigh that state.", "The rest of the states lies in shells that aren't named, such as most elements' outer s, or in no orbital, as between the atoms. Most metals' empty p shells aren't projected on, so their neighbours' counts and shares take in part of that weight.", "The empty d shell of Cs isn't projected on, so the other atoms' shares take in part of that weight.", "The d shell of Gd is wide enough to take in part of the neighbours' states, so its weight in the filled states can be too high.", "These states are calculated without spin–orbit coupling, which would split Cs 5p, Gd 4f and Te 5p.", "The remaining notes are on the crystal's structure and ground state.", "The gap in r²SCAN+rVV10 is typically 20 to 30% too narrow, by our tests.", "With spin–orbit coupling a gap in r²SCAN+rVV10 is usually too narrow, so it needn't be nearer the real one than the gap without.", "r²SCAN+rVV10 can choose the wrong magnetic order, or give one to a crystal that really has none."], "caution": "The crystal's structure or ground state is in some doubt; see the notes after the results.", "values": {"filled_shells": {"Cs 5p": {"electrons_per_atom": 6.0, "centre_eV": -8.44, "lower_mark_eV": -8.7, "upper_mark_eV": -8.2}, "Gd 5d": {"electrons_per_atom": 1.9, "centre_eV": null, "lower_mark_eV": null, "upper_mark_eV": -1.1}, "Gd 4f": {"electrons_per_atom": 7.1, "centre_eV": -5.18, "lower_mark_eV": -5.2, "upper_mark_eV": -5.1}, "Cd 4d": {"electrons_per_atom": 10.0, "centre_eV": -8.47, "lower_mark_eV": -9.0, "upper_mark_eV": -8.2}, "Te 5s": {"electrons_per_atom": 1.8, "centre_eV": -10.38, "lower_mark_eV": -11.0, "upper_mark_eV": -7.8}, "Te 5p": {"electrons_per_atom": 4.8, "centre_eV": -1.7, "lower_mark_eV": -3.4, "upper_mark_eV": -0.6}}, "shares_within_0.3_eV_of_the_valence_band_top_percent": {"Te 5p": 91, "Gd 4f": 3, "Gd 5d": 2, "Cd 4d": 1, "the rest": 2}, "shares_within_0.3_eV_of_the_conduction_band_bottom_percent": {"Gd 4f": 94, "Gd 5d": 3, "Te 5p": 1, "the rest": 2}, "shares_of_the_highest_filled_state_percent": {"Te 5p": 93, "Gd 4f": 5, "Cd 4d": 1, "the rest": 1}, "shares_of_the_lowest_empty_state_percent": {"Gd 4f": 88, "Gd 5d": 7, "Te 5p": 1, "the rest": 4}}, "structure": {"cell": {"a": 4.526, "b": 16.703, "c": 11.843}, "sites": [["Cs", "4c", 0, 0.2519, 0.25], ["Gd", "4a", 0, 0, 0], ["Cd", "4c", 0, 0.5407, 0.25], ["Te", "4c", 0, 0.9356, 0.25], ["Te", "8f", 0, 0.3743, 0.5471]], "relaxed_in": "r²SCAN+rVV10", "starting_structure": "a measured one from the Crystallography Open Database"}, "ground_state": {"method": "r²SCAN+rVV10", "program": "our DFT code", "energy_above_hull_meV_per_atom": 0, "magnetic_order": "antiferromagnetic"}, "notes_on_the_results": {"notes": ["Part of Gd 5d lies far down, among the s bands, which pull its lower mark down to −9.2 eV, and can pull its centre too, which comes out at −2.59 eV, so neither is given as a value.", "The highest energy at which Cs 5p holds most of the states is −8.26 eV, with no empty range between that and the next filled states.", "The remaining notes are on the crystal's structure and ground state.", "The ground state's band edges weren't searched for again with spin–orbit coupling, so its gap with that may be too wide."]}, "run_times": {"this_property": ["Our DFT code, r²SCAN+rVV10 single point with density of states (24 atoms, 3×3×3 k-mesh, 245-point k-mesh for the density of states, spin-polarised): 7.8 min on 16 vCPUs (AMD EPYC)."]}}